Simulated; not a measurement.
{"material": "amorphous SiO₂/largely crystalline HfO₂ with an oxide layer of 50% Al and 50% Y", "family": "dipole layers between amorphous silica and largely crystalline hafnia", "design": {"dopant": "Y", "codopant": "Al", "share": 50}, "added_cations_1e14_per_cm2": {"Al": 3.63, "Y": 3.63}, "method": "Learned potentials made this structure. NEP89 quenched the two films, and PET-MAD relaxed them, and then, with every mass set to 25 u, melted the middle of the stack at 5000 K, held it at 3200 K for 4.5 ps, cooled it to 1400 K in 9 ps and then to 100 K, and relaxed it. r²SCAN at 500 eV (PAW, Γ point, dipole correction) then relaxed it for up to 12 steps, towards 0.12 eV/Å. Atoms tagged 0 stayed where the potentials put them, and those tagged 2 moved as one body. The undoped stacks' and crystalline oxides' values were calculated beforehand in the DFT code, with the same PAW files. A threshold shift is the vacuum step of a blank, which is the same stack with a layer of HfO₂, less this stack's.", "check_against_measurements": "This method missed its check: for six elements, differences between mean shifts were 0.32 V off, where 0.25 was allowed and predicting no change gives 0.44. That supports a large change's direction, and not its size. The other quantities are unchecked. Measured with Al alone, in other stacks: +40 mV for each 10¹⁴/cm² (Suarez-Segovia et al., IEEE Electron Device Letters), and +0.12 V for 0.56 nm of its oxide (Zheng et al., IEEE Transactions on Electron Devices, 2022). Measured with Y alone, in other stacks: −0.14 V for 0.1 nm of its oxide, and −0.22 V for 0.7 nm (Zheng et al., IEEE Transactions on Electron Devices, 2022).", "limits": "There is no silicon channel, gate metal or fixed charge, and the layer was put at the interface by hand. The potentials have no explicit long-range electrostatics. PET-MAD's energies favour large dipoles more than r²SCAN's do, so it probably exaggerates differences between layers. The slab's free faces can set its gap. The melt's height is fixed by an assumed volume for each oxide, which the added thickness mostly repeats.", "note": "This is one small glass. Its step scatters from glass to glass by 0.6 to 1.2 V, depending on the layer, so only the mean of many is a prediction. A state's shares are as the DFT code divides it among the atoms, and another division would give other shares.", "zero_of_the_shifts": "The blank only adds HfO₂ to HfO₂, which should shift nothing, yet its vacuum step lies 0.26 ± 0.05 V from that of the stack with no layer, for an unknown cause. So the zero of these shifts is unsure by about that much, and those from the blank were mostly more negative than the measured ones. This layer's mean shift is negative from the blank and positive from the stack with no layer, so the calculation doesn't show which way it moves a threshold.", "threshold_shift_of_all_cells_V": {"mean": -0.181, "standard_error": 0.07, "cells": 128, "mean_from_the_stack_with_no_layer": 0.084}, "r2SCAN": {"vacuum_step_hafnia_less_silica_eV": -1.757, "slab_gap_eV": 4.065, "highest_filled_state_shares": {"O": 0.95, "Si": 0.01, "Hf": 0.01, "Y": 0.02, "Al": 0.02}, "lowest_empty_state_shares": {"O": 0.4, "Si": 0.0, "Hf": 0.6, "Y": 0.0, "Al": 0.0}, "threshold_shift_V": 0.232, "largest_force_left_eV_per_angstrom": 0.076, "dopants": {"Al": {"effective_coordination_number": 3.93, "oxygen_bond_angstrom": 1.766, "share_of_its_oxygens_on_Si": 0.21, "share_of_its_oxygens_on_Hf": 0.64}, "Y": {"effective_coordination_number": 5.17, "oxygen_bond_angstrom": 2.242, "share_of_its_oxygens_on_Si": 0.47, "share_of_its_oxygens_on_Hf": 0.42}}, "Si_O_Si_bridges": 43, "oxygens_on_one_Si": 10, "O_O_bonds": 0}, "structure_from_the_learned_potentials": {"cell_angstrom": [10.5, 10.5, 29.0], "elements": "O Si Si O O O Si O O O O Si O Si Si O Si Si O O O Si Si O O O O O O O O O Si O O O Si Si O O O Si O O O O Si O Si O Si O O O O Si O O Si Si O O Si Si O O Si O Si O O O Hf O O Hf O O Hf O O O Hf Hf Hf O O Hf O O Hf O O Hf O O O Hf O O O O O O Hf Hf O O O O O O O O O O O Hf Hf O O O O O O Hf Hf O O Hf O O Hf Hf Hf O O O O Hf O Hf Hf Hf Y O O Y O Al Al O O O O O O O O Al Y Y O Al", "tags": "11011110011110101111101110110111100101000000001100000110011111001001000012212211222112212211122211111112211121121222122111212212221122222111122111111111111111111111", "positions_angstrom": [[1.732, 2.536, 9.625], [1.666, 8.115, 9.654], [0.545, 3.571, 9.035], [10.459, 2.803, 12.341], [10.488, 4.456, 10.205], [7.879, 2.484, 12.106], [2.677, 4.694, 12.639], [4.433, 6.752, 5.448], [5.133, 9.379, 5.944], [8.668, 9.177, 10.674], [4.846, 5.489, 9.665], [10.331, 4.324, 11.805], [9.2, 0.578, 13.187], [8.955, 9.348, 7.084], [5.457, 9.838, 12.249], [5.259, 4.156, 5.504], [9.339, 7.712, 10.995], [9.439, 6.707, 14.208], [1.476, 9.773, 13.311], [4.465, 1.775, 9.99], [8.818, 4.858, 11.98], [8.358, 6.497, 8.338], [2.456, 9.99, 12.073], [6.294, 4.258, 12.904], [3.16, 3.593, 11.55], [4.256, 7.725, 7.885], [8.629, 6.674, 9.946], [1.074, 5.105, 12.473], [6.817, 6.023, 8.262], [5.819, 0.774, 12.783], [9.328, 7.396, 12.65], [6.287, 8.662, 13.015], [5.614, 0.61, 9.649], [9.848, 2.943, 8.06], [9.446, 10.3, 8.298], [3.892, 9.362, 12.662], [4.066, 5.213, 5.882], [2.998, 2.237, 10.649], [5.896, 3.523, 7.914], [5.955, 1.586, 5.989], [10.474, 4.151, 5.771], [6.244, 3.152, 6.368], [1.408, 8.662, 8.121], [2.59, 8.597, 5.881], [10.284, 9.016, 6.159], [8.441, 7.936, 7.658], [7.407, 4.047, 11.79], [9.653, 1.102, 10.589], [6.064, 0.06, 6.602], [7.864, 3.404, 6.182], [1.165, 8.214, 6.588], [2.559, 4.74, 5.434], [1.379, 4.453, 7.937], [7.256, 0.8, 9.718], [2.624, 1.062, 11.712], [1.242, 4.994, 6.386], [0.971, 6.608, 6.417], [2.576, 6.765, 9.541], [9.318, 1.673, 12.078], [8.723, 0.065, 9.771], [5.366, 9.832, 10.622], [6.987, 4.148, 10.22], [9.262, 3.897, 6.846], [3.867, 6.323, 8.675], [2.27, 9.262, 10.624], [5.434, 0.229, 8.102], [4.122, 8.143, 6.287], [0.356, 7.675, 10.473], [6.134, 4.733, 8.975], [9.126, 5.378, 7.488], [7.634, 10.082, 6.445], [3.843, 5.244, 7.481], [3.811, 2.371, 18.16], [5.53, 7.775, 21.749], [5.529, 10.498, 21.556], [0.521, 2.585, 17.445], [9.03, 7.774, 21.748], [7.282, 5.288, 23.51], [1.889, 5.348, 15.733], [5.544, 3.407, 17.946], [9.032, 10.498, 21.556], [0.279, 2.848, 23.56], [9.03, 3.996, 23.137], [9.068, 5.374, 19.313], [7.475, 2.786, 17.956], [3.779, 5.289, 23.511], [9.028, 2.524, 21.748], [3.49, 8.068, 17.082], [3.779, 8.097, 23.563], [7.28, 2.847, 23.566], [9.107, 0.183, 19.391], [0.261, 1.191, 20.016], [7.4, 4.062, 19.542], [9.031, 9.245, 23.139], [0.28, 8.097, 23.562], [0.281, 0.039, 23.513], [8.857, 6.897, 17.94], [2.038, 5.399, 19.423], [5.652, 6.164, 17.822], [1.871, 6.317, 17.539], [0.668, 3.938, 18.881], [7.242, 6.514, 19.932], [2.016, 1.296, 18.014], [0.279, 5.289, 23.511], [2.031, 3.995, 23.137], [6.976, 7.562, 18.288], [3.815, 6.335, 19.92], [4.608, 9.082, 15.681], [7.28, 0.038, 23.513], [5.194, 0.824, 17.648], [6.823, 0.406, 15.396], [9.032, 5.248, 21.553], [2.668, 3.467, 16.726], [2.031, 10.498, 21.556], [5.531, 5.249, 21.554], [5.531, 2.524, 21.75], [7.198, 1.297, 19.67], [5.531, 3.995, 23.137], [7.28, 6.66, 22.037], [3.51, 6.038, 12.734], [0.245, 3.895, 15.902], [0.286, 6.354, 19.944], [2.031, 2.523, 21.748], [0.47, 6.619, 14.935], [3.78, 2.848, 23.563], [3.78, 1.408, 22.039], [5.417, 4.975, 19.393], [7.281, 8.097, 23.564], [2.029, 5.249, 21.554], [2.03, 9.245, 23.138], [3.558, 3.881, 19.434], [3.846, 0.996, 19.846], [0.279, 6.659, 22.036], [5.531, 9.245, 23.139], [0.279, 1.409, 22.038], [2.03, 7.775, 21.746], [3.78, 0.039, 23.514], [5.265, 8.733, 18.258], [1.957, 8.999, 16.157], [1.831, 10.372, 19.435], [0.039, 9.463, 18.72], [7.279, 1.409, 22.039], [3.78, 6.66, 22.036], [5.654, 10.355, 19.371], [4.498, 7.521, 13.867], [7.534, 9.33, 19.197], [3.513, 6.542, 15.591], [6.386, 2.361, 14.091], [1.487, 1.396, 15.375], [1.145, 10.211, 15.005], [5.198, 0.233, 15.931], [2.687, 3.978, 14.171], [10.033, 9.838, 15.582], [8.808, 5.259, 14.461], [7.646, 3.047, 15.85], [4.389, 1.719, 15.253], [2.754, 8.821, 18.798], [8.64, 7.702, 15.205], [8.892, 4.264, 17.591], [2.809, 2.478, 15.165], [10.445, 8.145, 16.815], [8.155, 9.655, 14.304], [9.244, 1.578, 17.871], [8.977, 4.2, 15.788]]}, "structure_after_r2SCAN": {"cell_angstrom": [10.5, 10.5, 29.0], "elements": "O Si Si O O O Si O O O O Si O Si Si O Si Si O O O Si Si O O O O O O O O O Si O O O Si Si O O O Si O O O O Si O Si O Si O O O O Si O O Si Si O O Si Si O O Si O Si O O O Hf O O Hf O O Hf O O O Hf Hf Hf O O Hf O O Hf O O Hf O O O Hf O O O O O O Hf Hf O O O O O O O O O O O Hf Hf O O O O O O Hf Hf O O Hf O O Hf Hf Hf O O O O Hf O Hf Hf Hf Y O O Y O Al Al O O O O O O O O Al Y Y O Al", "tags": "11011110011110101111101110110111100101000000001100000110011111001001000012212211222112212211122211111112211121121222122111212212221122222111122111111111111111111111", "positions_angstrom": [[1.692, 2.491, 9.578], [1.664, 8.124, 9.641], [0.545, 3.571, 9.035], [10.51, 2.915, 12.284], [10.508, 4.523, 10.158], [7.929, 2.583, 12.123], [2.703, 4.795, 12.413], [4.433, 6.752, 5.448], [5.133, 9.379, 5.944], [8.637, 9.29, 10.637], [4.851, 5.49, 9.668], [10.358, 4.433, 11.752], [9.336, 0.636, 13.086], [8.955, 9.348, 7.084], [5.442, 9.852, 12.112], [5.259, 4.156, 5.504], [9.295, 7.826, 10.945], [9.114, 6.882, 14.122], [1.414, 9.783, 13.128], [4.455, 1.799, 9.933], [8.85, 4.951, 11.959], [8.358, 6.497, 8.338], [2.469, 10.018, 11.973], [6.243, 4.358, 12.739], [3.141, 3.658, 11.357], [4.256, 7.725, 7.885], [8.631, 6.734, 9.934], [1.099, 5.256, 12.38], [6.817, 6.023, 8.262], [5.845, 0.817, 12.536], [9.141, 7.56, 12.586], [6.303, 8.714, 12.874], [5.616, 0.646, 9.62], [9.848, 2.943, 8.06], [9.446, 10.3, 8.298], [3.898, 9.405, 12.586], [4.066, 5.213, 5.882], [2.985, 2.245, 10.561], [5.896, 3.523, 7.914], [5.955, 1.586, 5.989], [10.474, 4.151, 5.771], [6.244, 3.152, 6.368], [1.408, 8.662, 8.121], [2.59, 8.597, 5.881], [10.284, 9.016, 6.159], [8.441, 7.936, 7.658], [7.448, 4.125, 11.735], [9.643, 1.237, 10.511], [6.064, 0.06, 6.602], [7.864, 3.404, 6.182], [1.165, 8.214, 6.588], [2.559, 4.74, 5.434], [1.379, 4.453, 7.937], [7.245, 0.89, 9.695], [2.649, 1.108, 11.678], [1.242, 4.994, 6.386], [0.971, 6.608, 6.417], [2.557, 6.758, 9.534], [9.371, 1.776, 12.026], [8.713, 0.164, 9.732], [5.351, 9.806, 10.498], [7.069, 4.161, 10.16], [9.262, 3.897, 6.846], [3.867, 6.323, 8.675], [2.326, 9.307, 10.523], [5.434, 0.229, 8.102], [4.122, 8.143, 6.287], [0.341, 7.774, 10.498], [6.134, 4.733, 8.975], [9.126, 5.378, 7.488], [7.634, 10.082, 6.445], [3.843, 5.244, 7.481], [3.604, 2.439, 17.782], [5.318, 7.871, 21.313], [5.316, 10.594, 21.119], [0.309, 2.626, 17.001], [8.817, 7.871, 21.311], [7.069, 5.385, 23.074], [1.66, 5.428, 15.367], [5.332, 3.472, 17.514], [8.82, 10.594, 21.12], [0.067, 2.944, 23.124], [8.817, 4.092, 22.701], [8.877, 5.418, 18.922], [7.253, 2.825, 17.596], [3.566, 5.385, 23.074], [8.815, 2.62, 21.311], [3.334, 8.076, 16.808], [3.566, 8.193, 23.126], [7.067, 2.943, 23.13], [8.911, 0.267, 18.965], [0.053, 1.31, 19.583], [7.158, 4.143, 19.143], [8.819, 9.341, 22.703], [0.068, 8.193, 23.126], [0.068, 0.136, 23.077], [8.731, 6.894, 17.585], [1.834, 5.436, 19.017], [5.478, 6.233, 17.308], [1.664, 6.4, 17.17], [0.497, 3.995, 18.447], [7.0, 6.627, 19.46], [1.819, 1.367, 17.604], [0.066, 5.386, 23.074], [1.818, 4.091, 22.701], [6.831, 7.625, 17.755], [3.617, 6.424, 19.452], [4.551, 9.05, 15.445], [7.067, 0.134, 23.076], [4.971, 0.85, 17.302], [6.64, 0.534, 15.156], [8.819, 5.345, 21.117], [2.423, 3.549, 16.373], [1.818, 10.594, 21.119], [5.318, 5.345, 21.118], [5.318, 2.62, 21.314], [7.003, 1.363, 19.293], [5.318, 4.092, 22.701], [7.067, 6.756, 21.601], [3.576, 6.105, 12.443], [0.01, 3.978, 15.468], [0.091, 6.419, 19.529], [1.818, 2.62, 21.312], [0.154, 6.724, 14.764], [3.567, 2.944, 23.127], [3.567, 1.505, 21.602], [5.223, 5.086, 18.93], [7.068, 8.193, 23.128], [1.816, 5.345, 21.118], [1.818, 9.341, 22.702], [3.382, 3.956, 19.04], [3.639, 1.088, 19.45], [0.066, 6.755, 21.6], [5.318, 9.342, 22.703], [0.066, 1.505, 21.601], [1.817, 7.872, 21.31], [3.567, 0.135, 23.078], [5.057, 8.709, 18.012], [1.856, 9.106, 15.896], [1.638, 10.468, 19.036], [-0.139, 9.52, 18.438], [7.066, 1.506, 21.603], [3.567, 6.756, 21.6], [5.462, 10.384, 18.981], [4.58, 7.469, 13.684], [7.369, 9.436, 18.591], [3.28, 6.61, 15.237], [6.129, 2.462, 13.869], [1.237, 1.505, 15.062], [0.987, 10.275, 14.765], [5.007, 0.244, 15.612], [2.677, 4.057, 13.914], [9.915, 9.871, 15.4], [8.378, 5.49, 14.35], [7.438, 3.116, 15.515], [4.137, 1.701, 14.943], [2.543, 8.889, 18.472], [8.303, 7.885, 15.118], [8.727, 4.247, 17.258], [2.599, 2.536, 14.836], [10.358, 8.188, 16.639], [8.056, 9.829, 14.116], [9.029, 1.614, 17.438], [8.743, 4.282, 15.474]]}, "run_times": ["melt and quench of 2 cells with the learned potential PET-MAD, 64 runs (164 atoms): 1,967 to 5,320 s each on 4 vCPUs (AMD EPYC, Intel Xeon).", "r²SCAN relaxation, 128 runs (164 atoms): 101 to 835 s each on 16 vCPUs (AMD EPYC, Intel Xeon).", "HSE06 single point, 4 runs (164 atoms): 487 to 615 s each on 16 vCPUs (AMD EPYC)."]}